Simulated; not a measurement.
{"formula": "K2ZnZr2F12·6H2O", "space_group": "P2_1/c", "property": "spin–orbit splittings at the band edges", "method": {"name": "r²SCAN with spin–orbit coupling", "program": "dft", "known_error": "In our tests on 11 semiconductors with no atom heavier than tellurium, r²SCAN's split-off energies were typically 5% under the measured ones (in Carrier and Wei, arXiv:cond-mat/0403409), while its gaps are usually too narrow, and its spin splittings have had only one test against measurement (Sakano et al., arXiv:1205.3005)."}, "notes": ["The bands, and so the gap, were made self-consistent with spin–orbit coupling, with no atom moved.", "The crystal has an inversion, which with time reversal keeps every level twofold, so no band's spins are split.", "The remaining notes are on the crystal's structure and ground state.", "The gap in r²SCAN is typically 20 to 30% too narrow, by our tests."], "structure": {"cell": {"a": 6.57, "b": 9.984, "c": 12.905, "beta": 113.98}, "sites": [["K", "4e", 0.384, 0.2196, 0.416], ["Zn", "2a", 0, 0, 0], ["Zr", "4e", 0.1879, 0.0149, 0.648], ["O", "4e", 0.0888, 0.6178, 0.6471], ["O", "4e", 0.1847, 0.6282, 0.4389], ["O", "4e", 0.2853, 0.1172, 0.0715], ["H", "4e", 0.0823, 0.6949, 0.3893], ["H", "4e", 0.1179, 0.5706, 0.7178], ["H", "4e", 0.1943, 0.6921, 0.6637], ["H", "4e", 0.2383, 0.5751, 0.3914], ["H", "4e", 0.269, 0.1832, 0.1236], ["H", "4e", 0.4163, 0.0634, 0.1169], ["F", "4e", 0.0349, 0.6161, 0.005], ["F", "4e", 0.0784, 0.033, 0.319], ["F", "4e", 0.1588, 0.2124, 0.6902], ["F", "4e", 0.3496, 0.6641, 0.1943], ["F", "4e", 0.3585, 0.0275, 0.824], ["F", "4e", 0.4266, 0.0698, 0.6002]], "relaxed_in": "r²SCAN", "starting_structure": "a measured one from the Crystallography Open Database"}, "values": {"r²SCAN_gap_without_the_coupling_eV": 5.99, "r²SCAN_gap_with_the_coupling_eV": 5.99, "valence_top_at": "Γ", "conduction_bottom_at": "Γ", "valence_spin_splitting_meV": 0, "valence_spin_splitting_coefficient_α_eV_Å": 0, "conduction_spin_splitting_meV": 0, "conduction_spin_splitting_coefficient_α_eV_Å": 0}, "ground_state": {"method": "r²SCAN", "program": "dft", "energy_above_hull_meV_per_atom": 0, "magnetic_order": "none"}, "notes_on_the_results": {"notes": ["Without the coupling, neither edge is a threefold level that lies clear of the other bands, so no split-off energy is given."]}, "run_times": {"this_property": ["r²SCAN+SOC single point with band energies (70 atoms, 16 k-points, with a search for the band edges over many further k-points): 62 s on 16 vCPUs (AMD EPYC)."]}}